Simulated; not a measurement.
{"formula": "Sr6AgZn", "space_group": "I4/mmm", "property": "Bader charges", "method": {"name": "r²SCAN, with Bader's analysis of the density", "program": "our DFT code", "known_error": "In our tests on over 100 crystals, our DFT code's and VASP's mean charges of an element differed by 0.01 e in the median, and by about 0.3 e at most, in perchlorates, where our DFT code's match a calculation with all the electrons."}, "notes": ["Sites are numbered by element in the order of the structure's list, and are given only where an element's atoms differ by 0.05 e or more.", "A Bader charge is not an oxidation state: in a salt it's usually smaller, and in an alloy it also counts how the atoms share the space.", "Our own script averages the atoms' charges, and gives any maximum of the density on a bond between two like atoms of a non-metal or metalloid to those atoms.", "Electrons between the atoms, as in an electride, count as an atom's unless the density has a maximum there."], "structure": {"cell": {"a": 5.674, "c": 20.897}, "sites": [["Sr", "4e", 0, 0, 0.2507], ["Sr", "8g", 0, 0.5, 0.0894], ["Ag", "2a", 0, 0, 0], ["Zn", "2b", 0, 0, 0.5]], "relaxed_in": "r²SCAN", "starting_structure": "a calculated one from the Alexandria database"}, "values": {"mean_charges_e": {"Sr": 0.59, "Ag": -1.8, "Zn": -1.75}, "charges_of_unlike_sites_e": {"Sr1": -0.26, "Sr2": 1.02}, "mean_basin_volumes_Å3": {"Sr": 39.9, "Ag": 48.4, "Zn": 48.4}}, "ground_state": {"method": "r²SCAN", "program": "our DFT code", "energy_above_hull_meV_per_atom": 34, "magnetic_order": "none"}, "run_times": {"this_property": ["Our DFT code, r²SCAN single point with Bader charges (8 atoms, 288 k-points): 17 s on 4 vCPUs (AMD EPYC)."]}}